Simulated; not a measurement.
{"formula": "Pb2HgO2IBr", "space_group": "Cm", "property": "electric field gradients and quadrupole couplings", "method": {"name": "r²SCAN+rVV10", "program": "dft", "known_error": "These runs use's own PAW data, which differ from the ground state's."}, "notes": ["The gradients are for atoms at rest. Vzz is the tensor's principal value of largest size. A coupling is the size of eQVzz/h, for the isotope's tabulated quadrupole moment Q (Stone, IAEA, INDC(NDS)-0833, 2021). A site's number counts its element's sites in the structure's order.", "Spin–orbit coupling is left out, which can move the gradients at and beside Pb, Hg and I. In our tests it moved some heavy elements' by next to nothing, and Bi's in Bi₂Se₃ by over half.", "The remaining notes are on the crystal's structure and ground state.", "The gap in r²SCAN+rVV10 is typically 20 to 30% too narrow, by our tests.", "With spin–orbit coupling a gap in r²SCAN+rVV10 is usually too narrow, so it needn't be nearer the real one than the gap without."], "caution": "Some of these results are doubtful; see the notes after them.", "structure": {"cell": {"a": 11.994, "b": 4.037, "c": 8.464, "beta": 123.58}, "sites": [["Pb", "2a", 0, 0, 0], ["Pb", "2a", 0.3702, 0, 0.5529], ["Hg", "2a", 0.1838, 0, 0.7707], ["O", "2a", 0.3759, 0, 0.8332], ["O", "2a", 0.9949, 0, 0.7178], ["I", "2a", 0.7685, 0, 0.1297], ["Br", "2a", 0.6233, 0, 0.4469]], "relaxed_in": "r²SCAN+rVV10", "starting_structure": "a calculated one from the Open Quantum Materials Database"}, "values": {"sites": {"Pb1": {"Vzz_1e21_V_per_m2": -20.8, "asymmetry": 0.77}, "Pb2": {"Vzz_1e21_V_per_m2": -27.3, "asymmetry": 0.97}, "Hg": {"Vzz_1e21_V_per_m2": -55.1, "asymmetry": 0.2, "Vzz_axis": "towards a neighbouring O", "isotope": "201Hg", "quadrupole_coupling_size_MHz": 516, "highest_NQR_line_MHz": 260}, "O1": {"Vzz_1e21_V_per_m2": 7.52, "asymmetry": 0.1, "isotope": "17O", "quadrupole_coupling_size_MHz": 4.65, "highest_NQR_line_MHz": 1.39}, "O2": {"Vzz_1e21_V_per_m2": 7.87, "asymmetry": 0.05, "isotope": "17O", "quadrupole_coupling_size_MHz": 4.87, "highest_NQR_line_MHz": 1.46}, "I": {"Vzz_1e21_V_per_m2": -9.22, "asymmetry": 0.93, "isotope": "127I", "quadrupole_coupling_size_MHz": 153, "highest_NQR_line_MHz": 41.0}, "Br": {"Vzz_1e21_V_per_m2": 4.14, "asymmetry": 0.2, "isotope": "79Br", "quadrupole_coupling_size_MHz": 30.9, "highest_NQR_line_MHz": 15.6}}}, "ground_state": {"method": "r²SCAN+rVV10", "program": "dft", "energy_above_hull_meV_per_atom": 4, "magnetic_order": "none"}, "notes_on_the_results": {"notes": ["We haven't compared a gradient at Pb1, Pb2 and Hg with measurement, so the known error doesn't cover it.", "Where the asymmetry is near 1, Vzz's sign and axis say little."]}, "run_times": {"this_property": ["r²SCAN+rVV10 single point with electric field gradients (7 atoms, 240 k-points): 28 s on 4 vCPUs (Intel Xeon)."]}}